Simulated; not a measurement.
{"formula": "La4CoPt", "space_group": "C2/c", "property": "optical response and colour of a metal", "method": {"name": "r²SCAN", "program": "dft", "known_error": "In our tests on 21 metals, its reflectance near 633 nm missed the measured one by 4 percentage points in the median, but by 19 to 28 in copper, TiN and AuAl₂, and in an earlier test by 38 in VN."}, "notes": ["The spectrum is that of independent particles, without local fields or spin–orbit coupling. The free electrons' damping isn't calculated, but taken as 0.1 eV. The transitions between bands are smeared by 0.1 eV, and their lifetimes, which would smooth peaks and dips, are left out.", "A reflectance is a flat surface's at normal incidence, and the colour is that of its mirror reflection in daylight. They and ε are means over polarisations. The film is free-standing and has that mean ε, and the sunlight is AM1.5G. The sphere is far smaller than the wavelength, and a value for a range is a mean over photon energy.", "r²SCAN misplaces the f levels of La, so the transitions from or to them are unreliable.", "The lowest plasmon is taken as the first energy at which ε₁ rises through zero with an ε₂ under 2, or under 5 if that zero is sharp. The strongest peak of energy loss can lie far higher. Over 8 eV ε₁ often grazes zero, so the plasmon can be many eV wide, and another zero could have counted. Its energy hasn't been tested against measurement.", "The remaining notes are on the crystal's structure and ground state.", "r²SCAN puts the magnetic metals Cr, Fe and Co too low in energy beside many of their compounds, so one that has been made can seem unstable, most of all where that element is among its competing phases."], "structure": {"cell": {"a": 14.82, "b": 7.071, "c": 7.248, "beta": 109.53}, "sites": [["La", "8f", 0.1246, 0.0482, 0.0349], ["La", "8f", 0.1302, 0.4577, 0.644], ["Co", "4c", 0.25, 0.25, 0], ["Pt", "4e", 0, 0.264, 0.25]], "relaxed_in": "r²SCAN", "starting_structure": "a calculated one from the Alexandria database"}, "values": {"unscreened_plasma_energy_of_free_electrons_eV": 1.95, "least_unscreened_plasma_energy_over_polarisations_eV": 1.74, "polarisation_of_plasmon_and_onset": "in the direction in which the crystal conducts best", "lowest_plasmon_eV": 10.88, "interband_onset_eV": null, "reflectance_percent": {"450 nm": 48, "550 nm": 51, "633 nm": 51, "650 nm": 51}, "permittivity_at_633_nm": {"ε1": 0.63, "ε2": 18}, "interband_ε2": {"0.5 eV": 84, "0.75 eV": 45, "1 eV": 30, "1.25 eV": 23, "1.5 eV": 20, "2 eV": 18, "3 eV": 11, "5 eV": 7.7}, "colour_CIELAB": {"L*": 77, "a*": -1, "b*": 3, "C*": 3}, "sunlight_absorbed_by_an_opaque_piece_percent": 45, "daylight_through_a_10_nm_film_percent": 27, "width_of_hyperbolic_range_eV": 0.0, "absorption_of_a_small_sphere_in_water_um2_per_um3": {"400 to 700 nm": 18, "700 to 1350 nm": 6.4}, "mean_interband_ε2_from_800_to_2500_nm": 36}, "ground_state": {"method": "r²SCAN", "program": "dft", "energy_above_hull_meV_per_atom": 54, "magnetic_order": "none"}, "notes_on_the_results": {"notes": ["The free electrons' plasma energy is 1.95 eV (2.3 at 28° from c, 1.8 along b and 1.7 at 47° from a). The plasmon is given for light polarised in the direction in which the crystal conducts best. That polarisation's ε₁ first rises through zero at 1.38 eV, but with an ε₂ of 21 that is too damped to count as a plasmon. The lowest zero that is sharp, or has little loss, is the plasmon at 10.88 eV.", "For light polarised in the direction in which the crystal conducts best, the ε₂ of the transitions between bands is already over 1 at 0.3 eV, the lowest energy that is looked at, so no onset is given. A clear window, in which it stays under 1 just above the plasmon, is looked for only where the plasmon lies under 5 eV.", "At 633 nm, depending on the polarisation, the reflectance runs from 49 to 53%, a contrast of 4 points.", "The absorption of a small sphere of it in water has no strong, clear peak between 0.5 and 5 eV, but rises to 69 μm² per μm³ by 5 eV. The sphere's plasmon needs ε₁ near −3.5 and a small ε₂.", "From 2.97 eV to 3.86 eV, ε₁ is negative for one polarisation and positive for another, and that is the widest of several such stretches. But to count as hyperbolic it has to be larger in size than ε₂ in both, and no such range is 0.05 eV wide. Within that stretch it comes nearest at 3.72 eV, where ε is −1.4 + 9.1i nearly perpendicular to the bc plane and 0.56 + 10i at 10° from c."]}, "run_times": {"this_property": ["r²SCAN single point with independent-particle optics (12 atoms, 180 k-points, 293 bands, k·p interpolation between the k-points): 2.3 min on 16 vCPUs (AMD EPYC)."]}}